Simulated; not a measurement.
{"material": "amorphous B₅₆Si₂₃Ca₂₁ oxide", "nominal_atomic_percent": {"B": 22.31, "Ca": 8.37, "O": 60.16, "Si": 9.16}, "how_its_cells_were_made": "The learned potential PET-MAD-S 1.6 cooled 6 melts of about 98 atoms (starting temperature 3500 to 4400 K) at 97 to 120 K/ps, with its pressure corrected to DFT's, to 45% of their starting temperature, and then to 300 K in a few ps. VASP, in r²SCAN+rVV10 without spin, then relaxed each glass's atoms and volume at 0 K. Springs kept the hot anions from pairing. So fast a quench leaves more disorder than a real glass has, and the composition may really crystallise or unmix.", "caution": "Some of these results are doubtful; see the notes after them.", "cell": "Number 3 of 6. One cell's values scatter about the glass's.", "atoms_in_the_cell": {"B": 22, "Ca": 9, "O": 60, "Si": 9}, "structure": {"method": "A learned potential's quench, last relaxed in r²SCAN+rVV10 by our DFT code.", "cubic_cell_side_angstrom": 10.798, "positions_angstrom": {"B": [[4.15, 4.09, 2.0], [0.53, 7.42, 1.63], [8.7, 4.38, 9.66], [5.54, 0.58, 10.5], [10.05, 4.54, 3.6], [1.56, 0.97, 4.25], [1.54, 10.52, 8.84], [2.1, 3.62, 9.4], [5.7, 8.31, 9.09], [1.43, 3.57, 7.13], [5.93, 4.69, 8.03], [7.03, 9.56, 7.51], [8.14, 5.89, 4.79], [8.24, 8.4, 2.78], [0.32, 0.5, 0.04], [8.75, 1.51, 5.68], [3.98, 1.71, 1.19], [4.63, 6.36, 2.34], [7.61, 0.22, 9.44], [3.15, 9.04, 4.8], [7.81, 3.23, 7.58], [1.31, 9.09, 0.05]], "Ca": [[3.2, 8.68, 7.63], [10.36, 1.88, 8.01], [6.42, 2.29, 3.39], [1.24, 3.23, 1.48], [2.89, 6.59, 10.31], [0.51, 7.13, 4.46], [8.57, 5.56, 1.61], [9.73, 0.67, 2.93], [2.23, 3.58, 4.5]], "O": [[8.66, 4.94, 3.96], [7.54, 7.42, 2.41], [2.93, 4.31, 2.51], [7.8, 10.46, 8.21], [4.53, 7.93, 9.49], [10.29, 6.8, 2.15], [3.94, 7.31, 1.63], [4.61, 4.77, 8.3], [2.69, 1.63, 1.04], [0.9, 10.6, 4.73], [2.38, 8.09, 5.32], [10.05, 3.94, 2.4], [2.13, 4.4, 10.46], [4.42, 6.0, 6.06], [0.79, 7.72, 0.31], [10.39, 1.57, 0.64], [2.61, 9.26, 0.73], [8.76, 3.85, 8.4], [1.02, 3.73, 8.47], [3.03, 2.68, 9.03], [7.59, 8.99, 6.39], [3.42, 9.3, 3.45], [6.96, 7.86, 9.58], [8.49, 1.26, 9.73], [9.63, 0.54, 6.18], [0.79, 0.77, 9.59], [0.37, 10.12, 0.65], [5.8, 9.16, 7.95], [6.49, 3.48, 7.7], [0.81, 2.72, 6.34], [6.87, 5.9, 5.22], [3.76, 9.92, 5.73], [10.3, 8.8, 6.09], [8.8, 3.61, 10.77], [8.52, 5.72, 9.92], [6.73, 5.8, 8.04], [7.96, 1.68, 1.65], [4.91, 6.58, 3.64], [2.53, 4.3, 6.66], [5.13, 3.99, 4.39], [4.15, 1.47, 6.92], [1.41, 9.22, 9.41], [0.92, 1.79, 3.42], [8.92, 7.29, 7.84], [8.34, 2.32, 6.76], [5.18, 1.24, 9.34], [1.53, 7.8, 2.56], [4.92, 0.69, 0.88], [4.99, 5.19, 1.68], [5.5, 0.87, 4.69], [8.43, 1.7, 4.44], [8.95, 9.36, 3.2], [2.65, 6.53, 8.05], [0.29, 4.89, 4.38], [4.7, 2.85, 1.69], [0.94, 10.58, 7.44], [6.7, 10.63, 10.37], [2.84, 1.3, 4.67], [8.99, 6.91, 5.23], [2.94, 0.03, 8.7]], "Si": [[3.51, 5.46, 7.28], [5.34, 5.5, 4.79], [8.89, 8.04, 6.4], [4.17, 0.7, 5.47], [3.8, 1.38, 8.49], [7.78, 6.72, 8.83], [8.81, 2.01, 0.38], [0.11, 10.33, 6.11], [2.94, 8.53, 2.12]]}}, "density": {"method": "The volume that VASP's r²SCAN+rVV10 gave after the learned potential's quench.", "known_error": "It was 4% from the measured density (root mean square) in 45 oxide glasses and dense films.", "g_per_cm3": 2.39}, "thermal_conductivity": {"method": "Calculated by the harmonic theory of Allen and Feldman, in r²SCAN+rVV10 without spin, by our plane-wave PAW DFT code. That relaxed the cell's atoms again at its volume, to 0.003 eV/Å, and found its force constants by perturbation theory, at 500 eV and Γ. They were interpolated to 4×4×4 wavevectors, with the long-ranged forces of the Born charges. A mode's diffusivity sums its couplings to the others by the heat flux, and we gave that sum's delta function a Gaussian's standard deviation of 1.6 meV, which is four spacings of the lower half of the modes. The modes have Bose–Einstein statistics, and the structure is frozen at every temperature. Anharmonicity, the long free paths of sound waves, any electrons' heat and a film's interfaces are left out.", "known_error": "It usually reads low, and it failed its check on films. For about 55 bulk oxide glasses at room temperature, it gave a median 0.8 of the measured value, and 0.65 to 1.1 for eight in ten. About a quarter of those were measured as diffusivities, which we multiplied by our own heat capacities. For 19 oxide and nitride films the median was 0.8 too, but that range was 0.5 to 1.6, and it predicted the changes between one laboratory's films no better than assuming none. In–Zn and In–Ga–Zn oxides read 0.45 to 0.75, and no oxide of Hf or Zr could be checked. Other temperatures are nearly unchecked, and the cold values can be much lower still, as Si₃N₄'s was at 100 K.", "at_300_k_w_per_m_k": 0.667, "along_x_y_and_z_at_300_k_w_per_m_k": [0.6, 0.73, 0.67], "by_temperature_w_per_m_k": {"100 K": 0.376, "150 K": 0.491, "200 K": 0.568, "250 K": 0.624, "300 K": 0.667, "400 K": 0.728, "500 K": 0.769, "600 K": 0.798}}, "dielectric_response": {"method": "Perturbation theory in r²SCAN+rVV10 by our DFT code, on a shifted 2×2×2 mesh, with the ions' part from the harmonic modes at Γ. One soft mode can dominate that part in a cell.", "known_error": "These weren't themselves checked against measurements. In 356 oxide cells both constants were a median 2% above those of a method in VASP, whose static constant erred by about 25% against measured oxides. That one was 1.6 to 1.8 times too high for five of nine films with much La or Zr, and only 0.4 to 0.6 of the four highest measured constants, those of Nb₂O₅, SrTa₂O₆, LaLuO₃ and a bismuth borate.", "electronic_dielectric_constant": 2.43, "static_dielectric_constant": 5.72, "mean_born_charges_e": {"B": 2.16, "Ca": 2.35, "O": -1.63, "Si": 3.24}}, "notes_on_the_results": {"caution": ["In this cell, as last relaxed in r²SCAN+rVV10 by our DFT code, boron has only two neighbours within 2 Å at 1 of 22 sites. The learned potential's fast quench often leaves such atoms, which a real glass needn't have. In r²SCAN+rVV10, cells with them typically have a harmonic mode at 1,800 to 2,100 cm⁻¹, which cells without them lack."]}, "run_times": ["r²SCAN+rVV10 relaxation, perturbation theory with a field and Allen–Feldman sums in our DFT code (100 atoms): 373 s on 16 vCPUs (AMD EPYC)."]}